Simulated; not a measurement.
{"formula": "LiNbO3", "space_group": "R3c", "property": "point defect", "of": {"defect": "Cr on Li's site"}, "method": {"name": "DD-RSH-CAM supercell at one k-point, with the atoms relaxed from where r²SCAN left them after a search in PBEsol, and corrected for its size, with r²SCAN's changes of energy in a larger supercell of 190 atoms", "program": "Our DFT code for the hybrid's energies, with VASP 6.6.1 for the search and the defect's orbitals, our DFT code for the band gap and the permittivities, and pydefect 0.10.1 for the correction", "known_error": "Only four levels of V to Ni in semiconductors were checked, which were 0.5 eV from measured ones on average and up to 1.2; those tests had no larger supercell and no relaxation in the hybrid. This method failed a later check on 3d metals on a host atom's site, though it would have passed without the cases in Ge. It missed 4 of 13 measured levels, and we allowed at most a fifth. With each missed one put at a band edge, it was off by 27% of the gap on average, and a guess of mid-gap by 28%. That leaves out 32 more, which it hadn't settled or hadn't been run for. Of the 8 in hosts other than Ge it missed 1, and was off by 19%, against that guess's 23%. Those checks against measurement, and any on this hybrid's levels in the notes, took its energies from VASP, and weren't repeated with our DFT code's, which are used here."}, "notes": ["Charges from +5 to +1 were calculated, in a supercell of 80 atoms whose images lie 10.3 Å apart. There, at one mean-value k-point, away from Γ, VASP relaxed 33 defect structures with PBEsol, and then, with r²SCAN, the best at each charge that the defect held. A relaxation stops, often at its first step in the second functional, once it is predicted to gain under 4 meV more in the first or 8 meV in the second, and that gain is counted. One that runs out of steps may have up to 50 meV left. The size correction (after Kumagai and Oba) uses a static permittivity of 24 to 39 by axis.", "Only the nearest neighbours are listed, so longer bonds may be left out.", "The remaining notes are on the crystal's structure and ground state.", "In a wide-gap oxide of Ti, V, Nb, Ta, Mo or W, the gap in r²SCAN is typically 0 to 15% below the measured edge of absorption, by our tests."], "caution": "Some of these results are doubtful; see the notes after them.", "structure": {"cell": {"a": 5.137, "c": 13.885}, "sites": [["Li", "6a", 0, 0, 0], ["Nb", "6a", 0, 0, 0.2178], ["O", "18b", 0.0448, 0.3436, 0.2808]], "relaxed_in": "r²SCAN", "starting_structure": "a measured one from the Crystallography Open Database"}, "values": {"host_band_gap_eV": 6.31, "stable_charges": [4, 3, 2, 1, 0], "further_charges_may_be_stable": true, "transition_levels": [{"charges": "+4/+3", "above_valence_band_eV": 1.42, "below_conduction_band_eV": 4.88}, {"charges": "+3/+2", "above_valence_band_eV": 1.48, "below_conduction_band_eV": 4.82}, {"charges": "+2/+1", "above_valence_band_eV": 5.32, "below_conduction_band_eV": 0.99}, {"charges": "+1/0", "above_valence_band_eV": null, "below_conduction_band_eV": null}], "capture_of_a_carrier": {"charge_before": 3, "captures": "electron", "zero_phonon_line_eV": 4.82, "relaxation_energy_eV": 1.27, "mean_phonon_energy_meV": 83, "huang_rhys_factor": 15.3, "classical_barrier_to_nonradiative_capture_eV": 2.48, "emission_peak_if_radiative_eV": 3.55, "emission_width_at_300_K_eV": 0.8}}, "ground_state": {"method": "r²SCAN", "program": "our DFT code", "energy_above_hull_meV_per_atom": 0, "magnetic_order": "none"}, "notes_on_the_results": {"notes": ["VASP then relaxed the perfect cell and five of the defect's structures in DD-RSH-CAM, on the same lattice. The perfect cell's atoms moved by up to 0.08 Å, which gained 1.75 eV, and the defect's structures were given the same moves beforehand. The valence-band top is the perfect cell's highest level, moved by r²SCAN's step from its k-point to the true top. The gap of 6.31 eV is DD-RSH-CAM's by our DFT code on r²SCAN's structure, plus the 0.25 eV by which relaxing widened it at the cell's k-point. DD-RSH-CAM's share of exact exchange falls from 100% at short range to 20% at long range, which is the inverse of the crystal's electronic permittivity, and is half way between at 0.3 Å. Where a band edge is made of d levels whose shell isn't full, DD-RSH-CAM's gap can be far too wide: by 1 to 3 eV in the monoxides from MnO to NiO (Liu et al., 2020, J. Phys.: Condens. Matter 32, 015502). In our tests it is 0.7 eV too wide in TiO₂, whose shell is empty, and in LiCoO₂, whose cobalt has no moment, it is 6.5 eV where HSE06 gives 4.2. Our DFT code then relaxed each of VASP's DD-RSH-CAM supercells further, with its own PAW files, starting from VASP's spins, and sought no other spin. The hybrid's structures, energies and forces, the potentials for its size corrections and the perfect cell's moves, gain and levels are all our DFT code's. VASP's runs give only the shapes and heights of the defect's orbitals, which decide whether a state counts, and the atoms' shares of the spin.", "With r²SCAN, VASP also relaxed the states that are stable or nearly so in a larger supercell, of 190 atoms whose images lie 13.7 Å apart, and corrected them likewise. That changed their energies by +0.26 eV at +5, +0.07 eV at +4, −0.06 eV at +3, −0.04 eV at +2 and −0.04 eV at +1. DD-RSH-CAM wasn't run in that cell, and its energies at those charges are given the same changes. A still larger cell might move a level by up to as much again, either way.", "As the Fermi level rises through the gap, the defect's charge goes from +4 to +3, then +2, then +1, then 0. (+4/+3) lies 1.42 eV above the valence-band top and 4.88 eV below the conduction-band bottom. (+3/+2) lies 1.48 eV above the valence-band top and 4.82 eV below the conduction-band bottom. (+2/+1) lies 5.32 eV above the valence-band top and 0.99 eV below the conduction-band bottom. (+1/0) isn't settled: at a charge of 0, a further electron may well be held like the one before it, but this method can't show by how much. It isn't known whether the defect can turn negative.", "Counting from the valence-band top, the study from r²SCAN's energies, in HSE06's gap of 5.0 eV, has (+5/+4) at 1.32 eV; (+4/+3) at 1.45 eV; (+3/+2) at 1.89 eV; (+2/+1) at 4.33 eV; (+1/0) not settled. That puts (+5/+4) 3.71 eV, (+4/+3) 3.58 eV, (+3/+2) 3.14 eV and (+2/+1) 0.70 eV below HSE06's conduction-band bottom. Not all of that study's levels are settled.", "At a charge of +3, with two unpaired electrons and 93% of the atoms' spin on one Cr, it has 6 O at 1.80 to 1.99 Å, where Li had 6 O at 2.10 to 2.27 Å. At a charge of +2, with three unpaired electrons and 98% of the atoms' spin on one Cr, it has 6 O at 1.98 to 2.02 Å, where Li had 6 O at 2.10 to 2.27 Å. At a charge of +4, with one unpaired electron and 90% of the atoms' spin on one Cr and one O, it has 6 O at 1.78 to 1.99 Å, where Li had 6 O at 2.10 to 2.27 Å, and lies 0.3 Å off the site. At a charge of +1, with two unpaired electrons and 73% of the atoms' spin on one Cr, it has 6 O at 1.98 to 2.02 Å, where Li had 6 O at 2.10 to 2.27 Å.", "At a charge of +3 the defect can capture an electron from the conduction-band bottom, which frees 4.82 eV. The atoms then move, and give 1.27 eV to phonons, so the emission peaks at 3.55 eV. Of that relaxation, 0.31 eV is the correction for the cell's size, mostly for the ions' polarisation beyond it. The motion and its forces are only those within the cell. By the forces that set off that motion, the phonons' mean energy is 83 meV, and so the Huang–Rhys factor is 15. That makes the band 0.77 eV wide at half its height in the cold, and 0.80 eV at 300 K. The two states' parabolas cross 2.5 eV up, which is the classical barrier to capture without light. Any error in DD-RSH-CAM's gap passes into these energies. Stiff modes rule the phonons' mean energy, so the Huang–Rhys factor is a lower bound. This isn't the light of a transition within Cr's own d or f shells, which wasn't calculated. This hybrid's light wasn't checked against measurement.", "At a charge of +3 at least one starting structure didn't settle, or rearranged the whole cell, and is left out. Where Cr has a partly filled d or f shell, its levels are less sure, since its starting structures and spins come from semilocal functionals, and a hybrid too can misplace such a shell.", "The charge +3 is stable by only 0.03 eV, which is within this method's error, so it may not be stable at all.", "The functionals r²SCAN, HSE06 and DD-RSH-CAM agree that this defect can turn positive (a donor level), but not on its charges: in r²SCAN and HSE06 it is stable at a charge of +5, +4, +3, +2, +1 and 0; in DD-RSH-CAM at +4, +3, +2, +1 and 0. A level counts here however deep it is, and needn't dope the crystal. Further charges may be stable in each. Of the levels that can be compared, (+3/+2) differs most: r²SCAN, HSE06 and DD-RSH-CAM put it 38%, 30% and 23% of the way up their gaps, and differ by 15% of the gap. Levels that aren't settled in r²SCAN, HSE06 or DD-RSH-CAM are left out of this comparison, and the functionals may differ more on those. These results aren't independent: each hybrid starts from r²SCAN's structures and spins and tries no other charge, and r²SCAN takes HSE06's band edges."]}, "run_times": {"this_property": ["Our DFT code, r²SCAN DFPT permittivity and Born charges with their ground state (10 atoms, 108 k-points, further k-points of its own for the field's response): 11 s on 4 vCPUs (Intel Xeon).", "Our DFT code, RPA@r²SCAN dielectric matrix at one q-point with its ground state (10 atoms, 4 k-points, 950 empty bands, 150 eV screening cutoff): 3 s on 16 vCPUs (AMD EPYC).", "Our DFT code, DD-RSH-CAM single point (10 atoms, 4×4×4 k-mesh): 25 s on 16 vCPUs (AMD EPYC).", "Our DFT code, DD-RSH-CAM's screened stand-in single point with band energies (10 atoms, 4×4×4 k-mesh, bands at 5 k-points): 25 s on 16 vCPUs (AMD EPYC).", "Our DFT code, r²SCAN single point (10 atoms, 108 k-points): 6 s on 4 vCPUs (AMD EPYC).", "Our DFT code, HSE06 single point with band energies (10 atoms, 4×4×4 k-mesh, bands at 5 k-points): 23 s on 16 vCPUs (AMD EPYC).", "Our DFT code, r²SCAN single point with band energies (10 atoms, 6×6×6 k-mesh, bands at 4 k-points): 8 s on 4 vCPUs (AMD EPYC).", "Our DFT code, r²SCAN DFPT Γ-point phonons, permittivity and Born charges with their ground state (10 atoms, 108 k-points, further k-points of its own for the field's response): 26 s on 4 vCPUs (AMD EPYC 9R45).", "pydefect, finite-size charge corrections, 55 runs: 1 to 4 s each on 4 vCPUs, summing to 2.1 min.", "Our DFT code, DD-RSH-CAM single point of a supercell, 2 runs (80 atoms, 1 k-point): 3.5 min and 5.5 min (spin-polarised) on 4 vCPUs (Intel Xeon).", "Our DFT code, DD-RSH-CAM further relaxation of a supercell's atoms, 4 runs (80 atoms, 1 k-point): from 17 min (6 steps) to 2.0 h (spin-polarised, 6 steps) on 4 vCPUs (Intel Xeon), summing to 3.1 h.", "Our DFT code, DD-RSH-CAM further relaxation of a supercell's atoms, 2 runs (80 atoms, 1 k-point, spin-polarised): 24 min (6 steps) and 37 min (12 steps) on 16 vCPUs (Intel Xeon).", "Its runs, timed or not, include those on the perfect crystal, and the semilocal search for the defect's structures."]}}